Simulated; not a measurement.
{"series": "The residual resistivity of nitrides with F on sites of N, about 3 for each 100 of all the crystal's sites", "what_changes": "the host", "about": "These values are gathered from the members' own records, and the series may have further members that aren't given here. A pair of members is compared in the methods that have both. The methods disagree on it if two put it in opposite orders, each by more than any stated margin, and it's otherwise too close to tell if one is within that margin. Signs are counted likewise. A percentage is null where the mean size is within the margin. Agreement between methods doesn't show that they're right.", "quantities": [{"quantity": "the residual resistivity, in µΩ·cm", "methods_and_checks": ["The Kubo–Greenwood formula on plane-wave DFT in VASP, with our own extrapolation from an added scattering rate η to none, in three random supercells of about 200 sites, with their atoms at rest after relaxations by a learned potential and then PBEsol. The cells' scatter leaves a value unsure by several per cent or more, in all the methods alike, so close members' order is unsure. We didn't calculate whether a crystal would hold so much disorder. We compared about 680 of our results with about 3 defects for each 100 sites, in PBEsol, with the dilute limit by another method and program, which they needn't match exactly. In hosts with ample carriers, about 530 defects with no spin gave a median of 0.99 times that limit, with four fifths between 0.78 and 1.22 times, and all between 0.3 and 2.5. Another 70 weak scatterers, whose limit is under 5 µΩ·cm, gave 0.8 to 2.3 times, and 34 that were run with spin 0.2 to 1.9. In semimetals and other hosts with few carriers, 46 gave 0.1 to 3.3 times. That leaves out the cases that we call unresolved and ten whose guests lay in another place, and no larger amount was compared. The functionals share these errors, so their spread is no bound on them. This method narrowly passed its lab check on crystals. r²SCAN (or PBEsol, for three with moments) was off by a factor of 1.32 on average, where our limit for passing is 1.35, against the measured residual resistivities of 21 crystals with 2 to 26% of vacancies or solutes. It gave 0.6 to 1.3 times the measured value, but 3.5 times for one nitride whose perfect crystal is unstable. It put in the right order all ten pairs that differ only in amount, and whose measured values differ by over 20%. None had interstitials or exchanged atoms, and none was of NiAl, TiN, Ru, Mo, Rh or Ir."], "members": [{"member": "HfN (rock salt), with 2.9 for each 100 of all its sites, which is 6% of its N sites", "r²SCAN": 29.1, "PBEsol": 28.7, "LDA": 28.2}, {"member": "Ta2N (anti-CdI2 type), with 3.0 for each 100 of all its sites, which is 9% of its N sites", "note": "In the relaxation up to 7 of a cell's atoms on sites moved by over 0.6 Å, so many of its defects may have changed their form, and the name says only how they began.", "r²SCAN": 65.6, "PBEsol": 64.9, "LDA": 64.5}, {"member": "TiN (rock salt), with 2.9 for each 100 of all its sites, which is 6% of its N sites", "r²SCAN": 34.3, "PBEsol": 34.9, "LDA": 35.1}, {"member": "ZrN (rock salt), with 2.9 for each 100 of all its sites, which is 6% of its N sites", "r²SCAN": 25.0, "PBEsol": 25.2, "LDA": 25.1}], "agreement": {"margin": 2.0, "all methods": {"on_each_member's_sign": {"agree": 4, "disagree": 0}, "on_each_pair's_order": {"agree": 6, "disagree": 0}}, "PBEsol against r²SCAN": {"on_each_member's_sign": {"agree": 4, "disagree": 0}, "on_each_pair's_order": {"agree": 6, "disagree": 0}, "mean_difference": -0.075, "mean_absolute_difference_as_percent_of_the_mean_size": 1.2, "mean_absolute_difference_in_changes_between_members_as_percent_of_their_mean_size": 3.5}, "LDA against r²SCAN": {"on_each_member's_sign": {"agree": 4, "disagree": 0}, "on_each_pair's_order": {"agree": 6, "disagree": 0}, "mean_difference": -0.275, "mean_absolute_difference_as_percent_of_the_mean_size": 1.9, "mean_absolute_difference_in_changes_between_members_as_percent_of_their_mean_size": 5.3}}}]}